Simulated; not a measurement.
{"formula": "ZrIr3", "space_group": "Pm-3m", "property": "electron–phonon coupling and superconductivity", "method": {"name": "Harmonic phonons and their coupling to the electrons by linear response in PBEsol, with spin–orbit coupling, and then the isotropic Eliashberg equations, with an assumed μ* of 0.13, the conventional value (arXiv:cond-mat/9604124), which we take at the phonons' root mean square energy", "program": "dft", "known_error": "In our tests on 11 heavy superconductors it gave 0.4 to 3.4 times the measured transition temperatures, and typically 0.8 times."}, "notes": ["The mesh of phonons stands for a supercell 12 Å wide. The electrons' smearing of 0.4 eV, with which the phonons were calculated, can hide a weak charge-density wave. For the sums over the Fermi surface, the phonons and their coupling were interpolated onto a much denser mesh.", "A transition temperature of zero means that none was found down to 0.1 K.", "Our own script gets the gap at 0 K, which is Δ and not 2Δ, from the isotropic transition by Mitrović's fit, the coherence length from that gap, and the penetration depth from λ and the plasma energy, as means over directions for a crystal without defects.", "It's in PBEsol since we don't run r²SCAN's linear response with spin–orbit coupling."], "caution": "Some of these results are doubtful; see the notes after them.", "structure": {"cell": {"a": 3.955}, "sites": [["Zr", "1a", 0, 0, 0], ["Ir", "3c", 0, 0.5, 0.5]], "relaxed_in": "r²SCAN", "starting_structure": "a measured one from the Crystallography Open Database"}, "values": {"electron_phonon_coupling_lambda": 0.37, "lambda_by_the_element_that_moves": {"Zr": 0.05, "Ir": 0.32}, "three_lowest_branches_share_of_lambda_percent": 29, "most_strongly_coupled_share_of_the_zone_that_gives_half_of_lambda_percent": 34, "superconducting_temperature_K": 0.17, "superconducting_temperature_at_other_mu_star_K": {"0.10": 0.48, "0.16": 0}, "superconducting_temperature_anisotropic_K": 0.27, "superconducting_temperature_by_mcmillans_formula_K": 0.2, "superconducting_temperature_by_allen_and_dynes_formula_K": 0.2, "superconducting_gap_meV": 0.026, "london_penetration_depth_nm": 41, "coherence_length_nm": 2900, "sommerfeld_coefficient_with_phonon_enhancement_mJ_per_K2_per_mol_of_formula_units": 9.9, "states_of_both_spins_at_fermi_level_per_eV_per_atom": 0.76, "plasma_energy_eV": 5.7, "root_mean_square_fermi_speed_1e6_m_per_s": 0.5, "coupling_weighted_logarithmic_mean_phonon_energy_meV": 16, "coupling_weighted_root_mean_square_phonon_energy_meV": 18, "lambda_times_mean_square_phonon_energy_meV2": 120, "phonon_energy_below_which_half_of_lambda_lies_meV": 17, "highest_phonon_energy_meV": 28}, "ground_state": {"method": "r²SCAN", "program": "dft", "energy_above_hull_meV_per_atom": 0, "magnetic_order": "none"}, "notes_on_the_results": {"notes": ["The values aren't for the structure given, but for the one to which it relaxes again in PBEsol without spin–orbit coupling, where its volume is 1.7% smaller.", "The density of states is averaged over much less than 0.1 eV, and a mean over that range differs from it.", "The anisotropic transition temperature is from equations that let the gap vary over the Fermi surface, and follow the density of states away from the Fermi level. At a quarter of that temperature, the middle 90% of the states at the Fermi level have gaps of 0.021 to 0.052 meV, a spread of 85% of their mean. With a transition under 1 K, that spread is unsure, and isn't among the values.", "With an eighth of the points on the mesh for the Fermi surface, λ comes out 2% lower, and the transition within 0.1 K. The full mesh's density of states is within 3% of the converged one. The phonons' own mesh wasn't refined. The phonons were calculated directly at none of the wavevectors that would double the primitive cell, so an instability there could be missed."]}, "run_times": {"this_property": ["PBEsol single point (4 atoms, 128 k-points): 4 s on 4 vCPUs (AMD EPYC).", "PBEsol relaxation, 2 runs (4 atoms): 6 s (686 k-points, 5 steps) and 9 s (3,456 k-points, 4 steps) on 4 vCPUs (AMD EPYC).", "PBEsol+SOC DFPT electron–phonon coupling with its ground state, Boltzmann resistivity and Eliashberg equations (4 atoms, 9×9×9 k-mesh, 3×3×3 q-mesh, 26×26×26 fine k- and q-mesh): 6.7 min on 60 vCPUs (AMD EPYC).", "Together these used 6.8 vCPU-hours."]}}